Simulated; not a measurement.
{"formula": "Ca2B5", "space_group": "C2/c", "property": "electric field gradients and quadrupole couplings", "method": {"name": "r²SCAN", "program": "dft", "known_error": "In our tests on 74 crystals, 83 quadrupole couplings of various elements lay typically 10% from the measured ones, and within 25% four times in five, though small ones can be far off."}, "notes": ["The gradients are for atoms at rest. Vzz is the tensor's principal value of largest size. A coupling is the size of eQVzz/h, for the isotope's tabulated quadrupole moment Q (Stone, IAEA, INDC(NDS)-0833, 2021). A site's number counts its element's sites in the structure's order."], "caution": "Some of these results are doubtful; see the notes after them.", "structure": {"cell": {"a": 15.102, "b": 7.187, "c": 7.21, "beta": 109.92}, "sites": [["Ca", "8f", 0.118, 0.0568, 0.2134], ["Ca", "8f", 0.1182, 0.4324, 0.5931], ["B", "8f", 0.0445, 0.248, 0.8436], ["B", "8f", 0.1624, 0.2495, 0.9403], ["B", "8f", 0.2495, 0.1621, 0.5878], ["B", "8f", 0.2496, 0.2872, 0.1733], ["B", "8f", 0.2502, 0.4237, 0.963]], "relaxed_in": "r²SCAN", "starting_structure": "a guess, made by putting other elements into another crystal's structure, and relaxing or resizing it with learned potentials"}, "values": {"sites": {"Ca1": {"Vzz_1e21_V_per_m2": -2.67, "asymmetry": 0.95, "isotope": "43Ca", "quadrupole_coupling_size_MHz": 2.63, "highest_NQR_line_MHz": 0.51}, "Ca2": {"Vzz_1e21_V_per_m2": -2.71, "asymmetry": 0.78, "isotope": "43Ca", "quadrupole_coupling_size_MHz": 2.67, "highest_NQR_line_MHz": 0.536}, "B1": {"Vzz_1e21_V_per_m2": -2.52, "asymmetry": 0.18, "Vzz_axis": "at 17° to its shortest bond (to B)", "isotope": "11B", "quadrupole_coupling_size_MHz": 2.47, "highest_NQR_line_MHz": 1.24}, "B2": {"Vzz_1e21_V_per_m2": -0.87, "asymmetry": 0.07, "Vzz_axis": "towards a neighbouring B", "isotope": "11B", "quadrupole_coupling_size_MHz": 0.85, "highest_NQR_line_MHz": 0.425}, "B3": {"Vzz_1e21_V_per_m2": 1.49, "asymmetry": 0.04, "Vzz_axis": "at 88° to its shortest bond (to B)", "isotope": "11B", "quadrupole_coupling_size_MHz": 1.47, "highest_NQR_line_MHz": 0.734}, "B4": {"Vzz_1e21_V_per_m2": -0.87, "asymmetry": 0.2, "Vzz_axis": "towards a neighbouring B", "isotope": "11B", "quadrupole_coupling_size_MHz": 0.851, "highest_NQR_line_MHz": 0.428}, "B5": {"Vzz_1e21_V_per_m2": -0.91, "asymmetry": 0.13, "Vzz_axis": "towards a neighbouring B", "isotope": "11B", "quadrupole_coupling_size_MHz": 0.892, "highest_NQR_line_MHz": 0.447}}}, "ground_state": {"method": "r²SCAN", "program": "dft", "energy_above_hull_meV_per_atom": 13, "magnetic_order": "none"}, "notes_on_the_results": {"notes": ["By Löwdin's projections, B1's p orbital along the axis of Vzz holds 1.01 electrons, and the two across it 0.82 each on average; B3's p orbital along the axis of Vzz holds 0.82 electrons, and the two across it 0.91 each on average; B5's p orbital along the axis of Vzz holds 0.89 electrons, and the two across it 0.79 each on average. These counts move charge from anions to cations, so they compare only between sites with like neighbours, and to about 0.03 electron. In our tests an imbalance of under 0.2 electron followed the gradient poorly.", "At Ca1 and Ca2, a coarser mesh of k-points may change the gradient by up to a quarter, or by 0.04 × 10²¹ V/m² where it is small.", "Where the asymmetry is near 1, Vzz's sign and axis say little."]}, "run_times": {"this_property": ["r²SCAN single point with electric field gradients, 2 runs (28 atoms): 9 s (144 k-points) and 17 s (294 k-points) on 16 vCPUs (AMD EPYC).", "r²SCAN single point (28 atoms, 245 k-points): 22 s on 16 vCPUs (AMD EPYC).", "Together these used 13 vCPU-minutes."]}}